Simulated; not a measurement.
{"formula": "Cs2(OH)Br", "space_group": "P2_1/m", "property": "spin–orbit splittings at the band edges", "method": {"name": "r²SCAN with spin–orbit coupling", "program": "dft", "known_error": "In our tests on 11 semiconductors with no atom heavier than tellurium, r²SCAN's split-off energies were typically 5% under the measured ones (in Carrier and Wei, arXiv:cond-mat/0403409), while its gaps are usually too narrow, and its spin splittings have had only one test against measurement (Sakano et al., arXiv:1205.3005)."}, "notes": ["The bands, and so the gap, were made self-consistent with spin–orbit coupling, with no atom moved.", "The crystal has an inversion, which with time reversal keeps every level twofold, so no band's spins are split.", "Coordinates of k are in the reciprocal axes of the conventional cell.", "The remaining notes are on the crystal's structure and ground state.", "The gap in r²SCAN+rVV10 is typically 20 to 30% too narrow, by our tests."], "structure": {"cell": {"a": 7.143, "b": 4.65, "c": 9.43, "beta": 108.87}, "sites": [["Cs", "2e", 0.2057, 0.25, 0.3834], ["Cs", "2e", 0.2224, 0.25, 0.962], ["O", "2e", 0.806, 0.25, 0.8304], ["H", "2e", 0.6632, 0.25, 0.7912], ["Br", "2e", 0.6713, 0.25, 0.3024]], "relaxed_in": "r²SCAN+rVV10", "starting_structure": "a calculated one, made by putting other elements into a structure from the Materials Project or the Crystallography Open Database and relaxing it with the learned potential PET-OMat"}, "values": {"r²SCAN_gap_without_the_coupling_eV": 4.11, "r²SCAN_gap_with_the_coupling_eV": 4.11, "valence_top_at": "near k = (0.5, 0.48, 0)", "conduction_bottom_at": "Γ", "valence_spin_splitting_meV": 0, "valence_spin_splitting_coefficient_α_eV_Å": 0, "conduction_spin_splitting_meV": 0, "conduction_spin_splitting_coefficient_α_eV_Å": 0}, "ground_state": {"method": "r²SCAN+rVV10", "program": "dft", "energy_above_hull_meV_per_atom": 22, "magnetic_order": "none"}, "notes_on_the_results": {"notes": ["Without the coupling, neither edge is a threefold level that lies clear of the other bands, so no split-off energy is given."]}, "run_times": {"this_property": ["r²SCAN single point, 2 runs (10 atoms): 10 s (36 k-points) and 17 s (140 k-points) on 4 vCPUs (Intel Xeon).", "r²SCAN single point with band energies (10 atoms, 36 k-points, bands at 93 k-points): 8 s on 16 vCPUs (Intel Xeon).", "r²SCAN single point with band energies (10 atoms, 36 k-points, bands at 25 k-points): 18 s on 4 vCPUs (Intel Xeon).", "r²SCAN+SOC single point with band energies (10 atoms, 36 k-points, with a search for the band edges over many further k-points): 11 s on 16 vCPUs (Intel Xeon).", "Together these used 8.1 vCPU-minutes."]}}